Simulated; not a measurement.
{"formula": "TaWIr2", "space_group": "Pmmm", "property": "Bader charges", "method": {"name": "r²SCAN, with Bader's analysis of the density", "program": "our DFT code", "known_error": "In our tests on over 100 crystals, our DFT code's and VASP's mean charges of an element differed by 0.01 e in the median, and by about 0.3 e at most, in perchlorates, where our DFT code's match a calculation with all the electrons."}, "notes": ["A Bader charge is not an oxidation state: in a salt it's usually smaller, and in an alloy it also counts how the atoms share the space.", "Our own script averages the atoms' charges, and gives any maximum of the density on a bond between two like atoms of a non-metal or metalloid to those atoms.", "Electrons between the atoms, as in an electride, count as an atom's unless the density has a maximum there.", "The values leave out spin–orbit coupling."], "structure": {"cell": {"a": 2.807, "b": 3.894, "c": 5.612}, "sites": [["Ta", "1a", 0, 0, 0], ["W", "1c", 0, 0, 0.5], ["Ir", "2t", 0.5, 0.5, 0.2557]], "relaxed_in": "r²SCAN", "starting_structure": "a calculated one from the Alexandria database"}, "values": {"mean_charges_e": {"Ta": 1.35, "W": 0.82, "Ir": -1.09}, "mean_basin_volumes_Å3": {"Ta": 12.4, "W": 13.6, "Ir": 17.7}}, "ground_state": {"method": "r²SCAN", "program": "our DFT code", "energy_above_hull_meV_per_atom": 73, "magnetic_order": "none"}, "run_times": {"this_property": ["Our DFT code, r²SCAN single point with Bader charges (4 atoms, 3,264 k-points): 47 s on 4 vCPUs (Intel Xeon)."]}}